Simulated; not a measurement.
{"formula": "LaOBr", "space_group": "P4/nmm", "property": "relaxed structure and ground state", "method": {"name": "RPBE", "program": "dft", "in_general": "The crystal is relaxed with density functional theory in a plane-wave PAW code, using RPBE, a GGA functional, with spin. DFT starts from a learned potential's guess (PET-MAD or PET-OMat) where that lies near the starting structure, and from the starting structure too where the guess goes far. A few collinear magnetic orders are tried wherever a moment survives, and the relaxation keeps the starting symmetry unless such an order lowers it. All this is at 0 K, for perfectly ordered crystals, without zero-point energy, spin–orbit coupling, a Hubbard U or long-range dispersion forces."}, "structure": {"origin_choice": 2, "cell": {"a": 4.122, "c": 10.332}, "sites": [["La", "2c", 0.25, 0.25, 0.1192], ["O", "2a", 0.75, 0.25, 0], ["Br", "2c", 0.25, 0.25, 0.7166]], "relaxed_in": "RPBE", "starting_structure": "a measured one from the Crystallography Open Database", "before_relaxation": {"space_group": "P4/nmm", "origin_choice": 2, "cell": {"a": 4.159, "c": 7.392}, "sites": [["La", "2c", 0.25, 0.25, 0.1622], ["O", "2a", 0.75, 0.25, 0], ["Br", "2c", 0.25, 0.25, 0.6349]]}}, "values": {"volume_Å3_per_atom": 29.26, "density_g_per_cm3": 4.44, "formation_energy_eV_per_atom": -2.889, "band_gap_eV": 4.05, "least_direct_gap_eV": 4.05, "magnetic_order": "none"}, "measured": ["Measured at an unlisted temperature: a = 4.159 Å and c = 7.392 Å (Haeuseler and Jung, Materials Research Bulletin 21, 1291, 1986; COD 1530049). The relaxed volume is 37.3% larger. In the measured cell, the relaxed fractional coordinates put the farthest atom 0.60 Å from its measured place."], "notes_on_the_results": {"notes": ["Relaxed LaOBr: space group P4/nmm, 6 atoms in the primitive cell, 29.26 Å³ per atom, 4.44 g/cm³", "Neighbours: La has 4 O at 2.40 Å and 4 Br at 3.37 Å [1 more Br at 4.16 Å]. O has 4 La at 2.40 Å. Br has 4 La at 3.37 Å. The shortest La–La distance is 3.82 Å.", "The strongest bonds, judged by their lengths, form layers, and the shortest contact between those is Br–Br at 5.34 Å.", "DFT ends in this structure from a learned potential's guess, which lay near the starting structure.", "Formation energy: −2.889 eV per atom, from double hcp La (space group P6_3/mmc), O₂ molecules and solid Br₂ (space group Cmce).", "Magnetism: no moments survive from a start with parallel spins.", "Band gap (RPBE): 4.05 eV, direct, at Γ."]}, "run_times": {"this_calculation": ["RPBE single point (6 atoms, 64 k-points, spin-polarised): 5 s on 4 vCPUs (AMD EPYC).", "RPBE relaxation, 3 runs (6 atoms): from 5 s (64 k-points, 2 steps) to 10 s (64 k-points, 13 steps) on 4 vCPUs (AMD EPYC), summing to 21 s.", "RPBE single point with band energies, 2 runs (6 atoms, 64 k-points): 4 s (bands at 3 k-points) and 5 s (bands at 58 k-points) on 4 vCPUs.", "Together these used 2.3 vCPU-minutes."]}}